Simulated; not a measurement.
{"formula": "AgAu6Al2", "space_group": "Amm2", "property": "relaxed structure and formation energy", "method": {"name": "r²SCAN", "program": "dft", "known_error": "On alloys and other crystals with few anions or none in our tests, it missed measured formation enthalpies by 0.05 eV per atom and volumes by 1.5% on average. Its competing phases and elements may have used any of our builds. Put on one zero, their energies agreed within 0.13 meV per atom in nine of ten, but about one magnetic run in fifty ended in another state."}, "notes": ["A learned potential took the relaxation's first steps, and DFT finished it. No distortion of lower symmetry was looked for, except any that an order of spins or orbitals brings, so the crystal may be unstable against one.", "The values with spin–orbit coupling rest on a further run, with no atom moved. All the others leave it out.", "The hull is built from a list of measured and predicted phases of these elements, in the same method. Most of those were relaxed by a learned potential and then loosely by DFT, which in a few left the potential's cell as it was.", "In our tests the cohesive energies of 22 transition metals missed by 0.4 eV per atom on average, and a compound carries its elements' errors in proportion.", "The states at the Fermi level are averaged over about 0.1 eV.", "A label such as Au1 counts that element's sites, in the structure's order.", "The formation energy is relative to fcc Ag, fcc Au and fcc Al.", "Our list of phases has no other structure of this formula, so none was compared."], "structure": {"cell": {"a": 4.226, "b": 11.646, "c": 6.686}, "sites": [["Ag", "2a", 0, 0, 0], ["Au", "2a", 0, 0, 0.4366], ["Au", "2b", 0.5, 0, 0.7085], ["Au", "4d", 0, 0.2435, 0.2709], ["Au", "4e", 0.5, 0.1623, 0.0151], ["Al", "4e", 0.5, 0.1313, 0.3962]], "relaxed_in": "r²SCAN", "before_relaxation": {"source": "a calculated one from the Alexandria database", "space_group": "Amm2", "cell": {"a": 4.307, "b": 11.503, "c": 6.787}, "sites": [["Ag", "2a", 0, 0, 0], ["Au", "2a", 0, 0, 0.4357], ["Au", "2b", 0.5, 0, 0.7072], ["Au", "4d", 0, 0.2491, 0.2688], ["Au", "4e", 0.5, 0.162, 0.0197], ["Al", "4e", 0.5, 0.1301, 0.3942]]}}, "values": {"formation_energy_eV_per_atom": -0.153, "energy_above_hull_meV_per_atom": 86, "cohesive_energy_eV_per_atom": 3.55, "band_gap_eV": 0.0, "states_at_fermi_level_per_eV_per_atom": 0.22, "unenhanced_sommerfeld_coefficient_mJ_per_K2_per_mol_of_atoms": 0.53, "density_g_per_cm3": 13.56, "volume_Å3_per_atom": 18.28, "magnetic_order": "none", "formation_energy_with_spin_orbit_eV_per_atom": -0.161, "band_gap_with_spin_orbit_eV": 0.0, "states_at_fermi_level_with_spin_orbit_per_eV_per_atom": 0.23, "dimensions_of_bonding": 3, "is_polar": true, "nearest_neighbours_Å": {"Au–Al": 2.53, "Ag–Au": 2.84}, "neighbours": {"Ag": "11 Au (7 at 2.84 to 2.92 and 4 at 3.36 to 3.37 Å)", "Au1": "4 Al at 2.62 Å, 4 Au (2 at 2.79 and 2 at 3.04 Å) and 1 Ag at 2.92 Å", "Au2": "2 Al at 2.59 Å, 4 Au at 2.79 Å and 2 Ag at 2.87 Å", "Au3": "2 Al at 2.62 Å, 7 Au at 2.88 to 3.35 Å and 2 Ag at 3.36 and 3.37 Å", "Au4": "2 Al at 2.53 and 2.57 Å, 5 Au (1 at 2.79, 2 at 2.88 and 2 at 2.89 Å) and 2 Ag at 2.84 Å", "Al": "7 Au at 2.53 to 2.62 Å and 1 Al at 3.06 Å"}, "shortest_distances_of_other_pairs_Å": {"Ag–Al": 3.72}, "lowest_mixture_of_other_formulas": [{"formula": "Au8Al3", "space_group": "R-3c", "share_of_atoms": 0.667, "formation_energy_eV_per_atom": -0.274, "structure_is_from": "the Materials Project"}, {"formula": "AgAu", "space_group": "P4/mmm", "share_of_atoms": 0.222, "formation_energy_eV_per_atom": -0.079, "structure_is_by_analogy": true}, {"formula": "Au7Al4", "space_group": "P2_1/m", "share_of_atoms": 0.111, "formation_energy_eV_per_atom": -0.349, "structure_is_from": "our own calculations"}], "energy_above_that_mixture_meV_per_atom": 86}, "notes_on_the_results": {"notes": ["No lower state came from starting with parallel spins."]}, "run_times": {"relaxation_and_ground_state": ["The learned potential PET-MAD, first guess at the structure, which DFT may not use (9 atoms): 17 s on 4 vCPUs (AMD EPYC).", "r²SCAN single point, 5 runs (9 atoms): from 14 s (192 k-points, light settings) to 39 s (540 k-points) on 4 vCPUs (Intel Xeon), summing to 1.8 min.", "r²SCAN relaxation (9 atoms, 240 k-points, 5 steps): 10 s on 16 vCPUs (AMD EPYC).", "r²SCAN single point with band energies (9 atoms, 288 k-points, bands at 233 k-points): 38 s on 16 vCPUs (Intel Xeon).", "r²SCAN single point with density of states (9 atoms, 175 k-points, 1,400-point k-mesh for the density of states): 9 s on 16 vCPUs (AMD EPYC).", "r²SCAN+SOC single point with density of states (9 atoms, 175 k-points, 1,400-point k-mesh for the density of states): 89 s on 16 vCPUs (Intel Xeon).", "Together these used 47 vCPU-minutes."]}}